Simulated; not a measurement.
{"formula": "AgZn2Ga3", "space_group": "Fddd", "property": "optical response and colour of a metal", "method": {"name": "r²SCAN", "program": "dft", "known_error": "In our tests on 21 metals, its reflectance near 633 nm missed the measured one by 4 percentage points in the median, but by 19 to 28 in copper, TiN and AuAl₂, and in an earlier test by 38 in VN."}, "notes": ["The spectrum is that of independent particles, without local fields or spin–orbit coupling. The free electrons' damping isn't calculated, but taken as 0.1 eV. The transitions between bands are smeared by 0.1 eV, and their lifetimes, which would smooth peaks and dips, are left out.", "A reflectance is a flat surface's at normal incidence, and the colour is that of its mirror reflection in daylight. They and ε are means over polarisations. The film is free-standing and has that mean ε, and the sunlight is AM1.5G. The sphere is far smaller than the wavelength, and a value for a range is a mean over photon energy.", "The lowest plasmon is taken as the first energy at which ε₁ rises through zero with an ε₂ under 2, or under 5 if that zero is sharp. The strongest peak of energy loss can lie far higher. Over 8 eV ε₁ often grazes zero, so the plasmon can be many eV wide, and another zero could have counted. Its energy hasn't been tested against measurement.", "The remaining notes are on the crystal's structure and ground state.", "The crystal's relaxation began in space group C2/c with 12 atoms in the primitive cell, and ended within 0.03 Å of the higher symmetry of space group Fddd."], "structure": {"origin_choice": 2, "cell": {"a": 5.063, "b": 7.666, "c": 20.763}, "sites": [["Ag", "8a", 0.125, 0.125, 0.125], ["Zn", "16g", 0.125, 0.125, 0.2889], ["Ga", "8b", 0.125, 0.125, 0.625], ["Ga", "16g", 0.125, 0.125, 0.4565]], "relaxed_in": "r²SCAN", "starting_structure": "a calculated one from the Alexandria database"}, "values": {"unscreened_plasma_energy_of_free_electrons_eV": 7.45, "least_unscreened_plasma_energy_over_polarisations_eV": 6.0, "polarisation_of_plasmon_and_onset": "along b", "lowest_plasmon_eV": 12.77, "interband_onset_eV": null, "reflectance_percent": {"450 nm": 76, "550 nm": 76, "633 nm": 77, "650 nm": 77}, "permittivity_at_633_nm": {"ε1": -23, "ε2": 32}, "interband_ε2": {"0.5 eV": 99, "0.75 eV": 55, "1 eV": 34, "1.25 eV": 30, "1.5 eV": 39, "2 eV": 31, "3 eV": 15, "5 eV": 2.7}, "plasmonic_quality_−ε1/ε2_at_633_nm": 0.72, "colour_CIELAB": {"L*": 90, "a*": 0, "b*": 0, "C*": 0}, "sunlight_absorbed_by_an_opaque_piece_percent": 22, "daylight_through_a_10_nm_film_percent": 12, "width_of_hyperbolic_range_eV": 0.0, "absorption_of_a_small_sphere_in_water_um2_per_um3": {"400 to 700 nm": 7.3, "700 to 1350 nm": 2.4}, "mean_interband_ε2_from_800_to_2500_nm": 45}, "ground_state": {"method": "r²SCAN", "program": "dft", "energy_above_hull_meV_per_atom": 99, "magnetic_order": "none"}, "notes_on_the_results": {"notes": ["The free electrons' plasma energy is 7.45 eV (6.0 along a, 8.1 along b and 8.1 along c). The plasmon is given for light polarised along b, where the crystal conducts best. With the transitions between bands, the lowest plasmon lies at 12.77 eV, where that polarisation's ε₁ rises through zero and ε₂, with the free electrons' part, is 0.60.", "Up to 8 eV, the mean ε₂ of the transitions between bands has a local peak of 42 at 1.6 eV. For light polarised along b, the ε₂ of the transitions between bands is already over 1 at 0.3 eV, the lowest energy that is looked at, so no onset is given. A clear window, in which it stays under 1 just above the plasmon, is looked for only where the plasmon lies under 5 eV.", "At 633 nm, depending on the polarisation, it reflects 71% along a, 78% along b and 81% along c, a contrast of 10 points.", "The absorption of a small sphere of it in water has no strong, clear peak between 0.5 and 5 eV, but rises to 87 μm² per μm³ by 5 eV. The sphere's plasmon needs ε₁ near −3.5 and a small ε₂.", "From 1.14 eV to 1.66 eV, ε₁ is negative for one polarisation and positive for another. But to count as hyperbolic it has to be larger in size than ε₂ in both, and no such range is 0.05 eV wide. Within that stretch it comes nearest at 1.40 eV, where ε is 18 + 42i along a, −29 + 34i along b and −42 + 30i along c."]}, "run_times": {"this_property": ["r²SCAN single point with independent-particle optics (12 atoms, 324 k-points, 162-point k-mesh for the optics, 144 bands, k·p interpolation between the k-points): 74 s on 16 vCPUs (AMD EPYC)."]}}